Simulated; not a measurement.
{"formula": "Zr2TiPd4Sb4", "space_group": "I-42m", "property": "elastic stiffness", "method": {"name": "r²SCAN, from the stresses under strains of about 1% with the atoms relaxed, at 0 K", "program": "dft", "known_error": "In our tests of r²SCAN on semiconductors and insulators without moments, the bulk modulus was typically 6% from the measured one (167 crystals), and the shear modulus 4%, mostly too high (57)."}, "notes": ["The constants are the independent ones, in Voigt's notation, with x along a and y in the plane of a and b.", "The first three moduli are a polycrystal's, as Hill's means of Reuss's and Voigt's bounds, and they give the sound speeds and the Debye temperature. The hydrostatic bulk modulus is a single crystal's, in the limit of zero pressure. The minimum conductivity is Cahill's estimate of what vibrations alone would carry in the same solid fully disordered, at high temperature, and isn't the crystal's.", "An elastically stable crystal can still have unstable vibrations.", "The values leave out spin–orbit coupling."], "caution": "The crystal's structure or ground state is in some doubt; see the notes after the results.", "values": {"bulk_modulus_GPa": 113, "shear_modulus_GPa": 44.6, "young_modulus_GPa": 118, "poisson_ratio": 0.33, "elastically_stable": true, "elastic_constants_GPa": {"C11": 159, "C12": 90.8, "C13": 88.6, "C33": 163, "C44": 49.6, "C66": 57.2}, "density_g_per_cm3": 7.73, "hydrostatic_bulk_modulus_GPa": 113, "bulk_modulus_bounds_GPa": [113, 113], "shear_modulus_bounds_GPa": [43.8, 45.5], "universal_anisotropy_index": 0.19, "bulk_over_shear_modulus": 2.53, "young_moduli_along_x_y_z_GPa": [94.5, 94.5, 100], "linear_compressibilities_along_x_y_z_per_TPa": [2.98, 2.98, 2.89], "longitudinal_sound_speed_km_per_s": 4.73, "transverse_sound_speed_km_per_s": 2.4, "mean_sound_speed_km_per_s": 2.69, "debye_temperature_K": 285, "minimum_lattice_thermal_conductivity_W_per_m_K": 0.67}, "structure": {"cell": {"a": 6.287, "c": 12.426}, "sites": [["Zr", "4d", 0, 0.5, 0.25], ["Ti", "2a", 0, 0, 0], ["Pd", "8i", 0.2336, 0.2336, 0.1255], ["Sb", "4c", 0, 0.5, 0], ["Sb", "4e", 0, 0, 0.2634]], "relaxed_in": "r²SCAN", "starting_structure": "a calculated one from the Open Quantum Materials Database"}, "ground_state": {"method": "r²SCAN", "program": "dft", "energy_above_hull_meV_per_atom": 6, "magnetic_order": "none"}, "notes_on_the_results": {"notes": ["The remaining notes are on the crystal's structure and ground state.", "Without spin–orbit coupling, a narrow gap in r²SCAN of a compound of Sb, Te, Hg or Tl can be too wide as well as too narrow."]}, "run_times": {"this_property": ["r²SCAN relaxation in a fixed cell for the elastic constants, 5 runs (11 atoms, 200 k-points): from 26 s to 48 s (both of those: 4 steps) on 16 vCPUs (AMD EPYC), summing to 2.8 min."]}}